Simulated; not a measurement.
{"formula": "Ca3Ti2O7", "space_group": "Cmc2_1", "property": "point defect", "of": {"defect": "interstitial Ca"}, "method": {"name": "HSE06 supercell at one k-point, with the atoms held where r²SCAN left them after a search in PBEsol, and corrected for its size", "program": "VASP 6.6.1, with our DFT code for the band gap and the permittivities, and pydefect 0.10.1 for the correction", "known_error": "This sort of defect wasn't checked systematically, but donors' levels deeper than 0.1 eV were 0.3 eV from measured ones on average, and anion vacancies' 0.5 eV."}, "notes": ["Charges from +2 to 0 were calculated, in a supercell of 96 atoms whose images lie 10.9 Å apart. There, at one mean-value k-point, away from Γ, VASP relaxed six defect structures with PBEsol, and then, with r²SCAN, the best at each charge that the defect held. A relaxation stops, often at its first step in the second functional, once it is predicted to gain under 4 meV more in the first or 8 meV in the second, and that gain is counted. One that runs out of steps may have up to 50 meV left. The size correction (after Kumagai and Oba) uses a static permittivity of 25 to 100 by axis.", "Only its likeliest places were calculated, so a lower one may have been missed. Only the nearest neighbours are listed, so longer bonds may be left out.", "A shallow level's depth isn't the hybrid's own, since the model takes its mass and permittivity from the study in r²SCAN. In such a compound of Ti, HSE06's gap may be too wide as well as too narrow, and the levels' depths err with it.", "The remaining notes are on the crystal's structure and ground state.", "The gap in r²SCAN is typically 20 to 30% too narrow, by our tests."], "caution": "Some of these results are doubtful; see the notes after them.", "values": {"host_band_gap_eV": 4.06, "stable_charges": [2, 1, 0], "further_charges_may_be_stable": true, "transition_levels": [{"charges": "+2/+1", "above_valence_band_eV": 4.05, "below_conduction_band_eV": 0.01, "kind": "shallow donor"}, {"charges": "+1/0", "above_valence_band_eV": null, "below_conduction_band_eV": null}]}, "structure": {"cell": {"a": 19.385, "b": 5.406, "c": 5.451}, "sites": [["Ca", "4a", 0, 0.2462, 0], ["Ca", "8b", 0.1876, 0.2415, 0.0761], ["Ti", "8b", 0.0996, 0.2499, 0.5438], ["O", "4a", 0, 0.3215, 0.5516], ["O", "8b", 0.0843, 0.0388, 0.2446], ["O", "8b", 0.1121, 0.4601, 0.824], ["O", "8b", 0.1976, 0.1861, 0.5164]], "relaxed_in": "r²SCAN", "starting_structure": "a calculated one from the Materials Project"}, "ground_state": {"method": "r²SCAN", "program": "our DFT code", "energy_above_hull_meV_per_atom": 11, "magnetic_order": "none"}, "notes_on_the_results": {"notes": ["VASP then ran HSE06 on two of the defect's structures and on the perfect cell, with the atoms held. Those are the states that were stable in r²SCAN or might become so, and the hybrid hasn't tested any other charge. The valence-band top is the perfect cell's highest level, moved by r²SCAN's step from its k-point to the true top, and the gap of 4.1 eV is HSE06's by our DFT code.", "As the Fermi level rises through the gap, the defect's charge goes from +2 to +1, then 0. (+2/+1) is shallow: no deeper state of its electron was found, and a hydrogen-like model with a calculated band mass of 0.93 free-electron masses binds it by roughly 0.013 eV. (+1/0) isn't settled: at a charge of 0, its electron might trap itself in so polar a crystal, and no distortion that would trap it was calculated. It isn't known whether the defect can turn negative.", "Counting from the valence-band top, the study from r²SCAN's energies, in the same gap, has (+2/+1) at 4.05 eV; (+1/0) not settled. That study's energy at a charge of +1 isn't plain r²SCAN's, whose self-interaction tends to spread a carrier. The trapped electron's energy is taken from its orbital, as calculated in the same structure without that carrier. Not all of that study's levels are settled.", "At a charge of +2, it has 5 O at 2.19 to 2.30 Å, and one Ca atom has moved 0.8 Å away from it."]}, "run_times": {"this_property": ["Our DFT code, r²SCAN single point (24 atoms, 36 k-points): 16 s on 4 vCPUs (AMD EPYC).", "Our DFT code, HSE06 single point with band energies (24 atoms, 36 k-points, bands at 3 k-points): 1.9 min on 16 vCPUs (AMD EPYC).", "Our DFT code, r²SCAN single point with band energies (24 atoms, 72 k-points, bands at 4 k-points): 28 s on 4 vCPUs (AMD EPYC).", "Our DFT code, r²SCAN DFPT Γ-point phonons, permittivity and Born charges with their ground state (24 atoms, 75 k-points, further k-points of its own for the field's response): 2.0 min on 16 vCPUs (AMD EPYC).", "pydefect, finite-size charge corrections, 16 runs: 2 to 4 s each on 4 vCPUs, summing to 44 s.", "Its runs, timed or not, include those on the perfect crystal, and the semilocal search for the defect's structures."]}}